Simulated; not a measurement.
{"material": "P6₃/mmc AuSn(10-10) on Pm-3m LaMg(100)", "family": "joints between two conductors", "design": {"substrate": "LaMg", "film": "AuSn", "fit": 1}, "method": "One abrupt interface between two stoichiometric slabs in vacuum, at 0 K, with the film strained to the substrate. Indices are on the axes of each space group's standard setting. Each crystal was relaxed beforehand in r²SCAN+rVV10 in VASP. The learned potential PET-MAD ranked its faces and endings, and with D3 chose the arrangement, and but for magnetic metals and some other magnets set the film's thinning and inner displacements and each slab's far face, which DFT holds as they are. r²SCAN+rVV10 in our DFT code (PAW, 480 eV, dipole correction) relaxed up to 6 Å on each side of the interface, and the same atoms of each slab alone, for up to three pairs of endings. The values are those of the pair with the highest work of separation less the cost of its two cuts, which is the potential's less what the bare slabs gain in DFT.", "check_against_measurements": {"summary": "The works were compared with published values for 30 pairs. The 6 pairs of solid elements, whose values rest on estimated surface energies, were 0.27 J/m² off (root mean square), but the 24 of a metal on a carbide, nitride or boride, mostly measured as liquid drops and then raised by 28% (the median by which the solid metals' calculated surface energies exceed their liquids' measured surface tensions), were 1.3 J/m² too high on average, and their differences hardly beat predicting none (1.15 against 1.26 J/m²). The work functions of 41 faces, nearly all of elements, were 0.31 eV off, and 0.11 eV too low on average. Works between other compounds, and the distance, are unchecked. About a fifth of the library was added after this comparison: most of its magnets, ordered alloys and semimetals, every crystal of over 24 atoms, and those with Pr, Nd or a noble gas.", "properties": {"work of separation": {"bar": "missed, with an error in a change of 1.18 J/m², against a bar of 0.45 and 1.44 for predicting no change", "least_change_taken_as_resolved": "1.45 J/m²"}, "contact potential": {"bar": "missed, with an error in a change of 0.41 eV, against a bar of 0.30 and 0.82 for predicting no change", "least_change_taken_as_resolved": "0.45 eV"}}}, "warnings": ["Nothing tests how far the two crystals would react in time, or whether this interface could be grown. Other faces, endings or oxygen contents can give very different values."], "caution": "Some of these results are doubtful; see the notes after them.", "substrate": {"formula": "LaMg", "space_group": "Pm-3m", "lattice_lengths_A": [3.963, 3.963, 3.963], "face": "(100)", "cells_in_the_ending": 1, "outer_planes_before_relaxing": "La, Mg at 2.0 Å", "on_the_relaxed_bare_face": "each element's outermost atom lies at a depth of 0.0 Å for La and 1.9 Å for Mg", "bare_work_function_eV": 2.52}, "film": {"formula": "AuSn", "space_group": "P6_3/mmc", "lattice_lengths_A": [4.334, 4.334, 5.586], "face": "(10-10)", "cells_in_the_ending": 1, "outer_planes_before_relaxing": "Sn, Au₂ at 1.3 Å, Sn at 2.5 Å", "on_the_relaxed_bare_face": "each element's outermost atom lies at a depth of 0.0 Å for Sn and 1.2 Å for Au", "note": "The lattice lengths are the unstrained crystal's, and the bare levels the strained film's.", "bare_work_function_eV": 4.35}, "fit": "4 cells of AuSn(10-10) on 6 of LaMg(100), with [0001] along [011], in 94.3 Å² and 100 atoms; the film is strained by +0.4% and −3.0% in the plane and +2.1% along its normal", "values": {"work_of_separation_J_per_m2": 2.46, "shortest_distance_across_A": 2.88, "contact_potential_eV": 1.83}, "standard_errors": {}, "definitions": {"work_of_separation_J_per_m2": "The energy to part the interface into two relaxed slabs, with the film still strained.", "shortest_distance_across_A": "The shortest distance between an atom of the substrate and one of the film.", "contact_potential_eV": "The film's work function less the substrate's, on the bare faces that join."}, "search": ["the learned potential PET-MAD, with D3's dispersion, relaxed 32 placings of 2 pairs of endings, and has a work of separation of 2.62 J/m² for this one", "LaMg ends, before relaxing and in one cell of its face, in La, Mg at 2.0 Å", "AuSn ends, before relaxing and in one cell of its face, in Sn, Au₂ at 1.3 Å, Sn at 2.5 Å"], "other_endings": ["in the same DFT with LaMg ending in Mg, La at 2.0 Å, which ranks 0.58 J/m² behind: contact potential +0.84 eV and work of separation 1.86 J/m², with a bare work function of 3.52 eV for LaMg and Au–Mg nearest across (its joined cell's furthest atom, of Mg, moved 0.76 Å; less sure, for a slab that may have changed form)"], "bonding": "shortest distance across 2.88 Å (Au–Mg, the film's atom first); contacts within 1.17 times their covalent radii and 0.7 Å of both atoms' shortest: Au–Mg 2.1 per nm² at 2.88–2.97 Å, Au–La 19.1 per nm² at 3.00–3.42 Å, Sn–La 17.0 per nm² at 3.09–3.67 Å", "structure": {"cell_A": [[3.963, 3.963, 0.0], [-11.89, 11.89, 0.0], [0.0, 0.0, 40.32]], "symbols": "Mg La Mg La Mg La Mg La Mg La Mg La Mg La Mg La Mg La Mg La Mg La Mg La Mg La Mg La Mg La Mg La Mg La Mg La Sn Au Au Sn Sn Au Au Sn Sn Au Au Sn Sn Au Au Sn Sn Au Au Sn Sn Au Au Sn Sn Au Au Sn Sn Au Au Sn Sn Au Au Sn Sn Au Au Sn Sn Au Au Sn Sn Au Au Sn Sn Au Au Sn Sn Au Au Sn Sn Au Au Sn Sn Au Au Sn", "substrate_atoms": 36, "positions_from_the_learned_potential_A": [[-5.94, 9.9, 7.42], [-3.96, 11.89, 9.39], [-5.94, 9.91, 11.38], [-7.83, 7.92, 13.4], [-5.92, 10.05, 15.32], [-7.85, 8.15, 17.73], [-5.94, 13.86, 7.42], [-7.93, 11.89, 9.39], [-5.94, 13.87, 11.38], [-7.91, 11.96, 13.38], [-9.7, 9.9, 15.3], [-7.66, 11.94, 17.58], [-1.98, 5.94, 7.42], [0.0, 7.92, 9.39], [-1.98, 5.94, 11.38], [-3.97, 4.06, 13.4], [-1.84, 5.98, 15.32], [-3.75, 4.06, 17.73], [-1.98, 9.9, 7.42], [-3.96, 7.92, 9.39], [-1.98, 9.91, 11.38], [-4.03, 7.87, 13.3], [-2.17, 9.71, 15.43], [-4.18, 7.72, 16.99], [-9.91, 13.86, 7.42], [-7.93, 15.85, 9.39], [-9.91, 13.87, 11.38], [-8.01, 15.76, 13.28], [-10.15, 13.63, 15.32], [-8.19, 15.58, 16.78], [1.98, 5.94, 7.42], [0.0, 3.96, 9.39], [1.98, 5.94, 11.38], [0.06, 3.98, 13.38], [-1.99, 2.18, 15.31], [0.05, 4.23, 17.57], [-11.69, 12.02, 32.9], [1.68, 4.59, 31.66], [-0.28, 2.62, 31.67], [-0.79, 5.09, 30.46], [-1.29, 1.63, 29.19], [-8.72, 15.01, 27.93], [-10.7, 13.03, 27.93], [0.69, 3.61, 26.6], [-11.7, 12.04, 25.43], [1.68, 4.54, 24.17], [-0.27, 2.59, 24.15], [-0.8, 5.06, 22.87], [-1.21, 1.45, 21.78], [3.14, 3.17, 20.06], [-10.24, 13.53, 18.19], [-1.39, 1.78, 18.82], [-2.77, 3.11, 32.9], [-1.29, 7.56, 31.66], [-3.26, 5.59, 31.67], [-3.76, 8.06, 30.46], [-4.26, 4.6, 29.19], [0.2, 6.09, 27.93], [-1.79, 4.11, 27.93], [-2.28, 6.58, 26.6], [-2.78, 3.12, 25.43], [-1.3, 7.58, 24.08], [-3.3, 5.63, 24.1], [-3.73, 8.11, 22.65], [-4.39, 4.69, 21.57], [0.22, 6.06, 20.45], [-1.72, 4.06, 20.43], [-2.21, 6.58, 19.2], [-5.74, 6.08, 32.9], [-4.26, 10.53, 31.66], [-6.23, 8.56, 31.67], [-6.73, 11.03, 30.46], [-7.24, 7.58, 29.19], [-2.78, 9.06, 27.93], [-4.76, 7.08, 27.93], [-5.25, 9.56, 26.6], [-5.75, 6.09, 25.43], [-4.24, 10.54, 24.07], [-6.21, 8.56, 24.11], [-6.76, 11.07, 22.87], [-7.18, 7.54, 21.58], [-2.3, 9.62, 18.37], [-4.77, 7.11, 20.28], [-5.32, 9.67, 19.21], [-8.72, 9.05, 32.9], [-7.24, 13.5, 31.66], [-9.2, 11.54, 31.67], [-9.7, 14.01, 30.46], [-10.21, 10.55, 29.19], [-5.75, 12.04, 27.93], [-7.73, 10.06, 27.93], [-8.23, 12.53, 26.6], [-8.72, 9.06, 25.43], [-7.33, 13.56, 24.1], [-9.21, 11.54, 24.21], [-9.76, 13.98, 22.48], [-10.41, 10.84, 21.79], [-5.81, 12.11, 20.44], [-7.84, 10.19, 20.46], [-10.12, 10.5, 18.85]], "relaxed_positions_A": [[-5.94, 9.9, 7.42], [-3.96, 11.89, 9.39], [-5.94, 9.91, 11.38], [-7.85, 7.91, 13.38], [-5.91, 10.01, 15.27], [-7.86, 8.15, 17.69], [-5.94, 13.86, 7.42], [-7.93, 11.89, 9.39], [-5.94, 13.87, 11.38], [-7.93, 11.95, 13.36], [-9.74, 9.91, 15.26], [-7.64, 11.9, 17.57], [-1.98, 5.94, 7.42], [0.0, 7.92, 9.39], [-1.98, 5.94, 11.38], [-3.98, 4.04, 13.39], [-1.88, 5.98, 15.27], [-3.74, 4.03, 17.69], [-1.98, 9.9, 7.42], [-3.96, 7.92, 9.39], [-1.98, 9.91, 11.38], [-4.02, 7.87, 13.29], [-2.13, 9.76, 15.38], [-4.13, 7.76, 17.06], [-9.91, 13.86, 7.42], [-7.93, 15.85, 9.39], [-9.91, 13.87, 11.38], [-7.99, 15.79, 13.28], [-10.09, 13.68, 15.3], [-8.13, 15.64, 16.86], [1.98, 5.94, 7.42], [0.0, 3.96, 9.39], [1.98, 5.94, 11.38], [0.07, 3.97, 13.36], [-1.97, 2.15, 15.27], [0.02, 4.26, 17.57], [-11.7, 12.01, 32.94], [1.67, 4.58, 31.7], [-0.3, 2.61, 31.7], [-0.8, 5.08, 30.49], [-1.3, 1.62, 29.22], [-8.74, 15.0, 27.97], [-10.72, 13.02, 27.97], [0.68, 3.6, 26.64], [-11.71, 12.03, 25.46], [1.69, 4.5, 24.18], [-0.3, 2.6, 24.19], [-0.81, 5.06, 22.89], [-1.23, 1.49, 21.83], [3.22, 3.22, 20.12], [-10.17, 13.61, 18.18], [-1.39, 1.79, 18.89], [-2.78, 3.1, 32.94], [-1.3, 7.55, 31.7], [-3.27, 5.58, 31.7], [-3.77, 8.05, 30.49], [-4.28, 4.6, 29.22], [0.18, 6.08, 27.97], [-1.8, 4.1, 27.97], [-2.3, 6.58, 26.64], [-2.79, 3.11, 25.46], [-1.29, 7.56, 24.12], [-3.32, 5.64, 24.13], [-3.72, 8.13, 22.71], [-4.37, 4.68, 21.6], [0.22, 6.05, 20.46], [-1.76, 4.07, 20.46], [-2.23, 6.59, 19.3], [-5.76, 6.07, 32.94], [-4.28, 10.52, 31.7], [-6.24, 8.56, 31.7], [-6.74, 11.03, 30.49], [-7.25, 7.57, 29.22], [-2.79, 9.06, 27.97], [-4.77, 7.07, 27.97], [-5.27, 9.55, 26.64], [-5.76, 6.08, 25.46], [-4.28, 10.55, 24.11], [-6.22, 8.54, 24.14], [-6.78, 11.06, 22.89], [-7.2, 7.52, 21.6], [-2.22, 9.68, 18.35], [-4.76, 7.13, 20.35], [-5.3, 9.66, 19.31], [-8.73, 9.04, 32.94], [-7.25, 13.5, 31.7], [-9.21, 11.53, 31.7], [-9.72, 14.0, 30.49], [-10.22, 10.54, 29.22], [-5.76, 12.03, 27.97], [-7.74, 10.05, 27.97], [-8.24, 12.52, 26.64], [-8.74, 9.05, 25.46], [-7.38, 13.56, 24.12], [-9.23, 11.52, 24.24], [-9.79, 13.95, 22.45], [-10.37, 10.77, 21.83], [-5.84, 12.12, 20.47], [-7.82, 10.13, 20.48], [-10.11, 10.49, 18.9]], "largest_force_eV_per_A": 0.018}, "notes_on_the_results": {"warnings": ["The joined cell has rearranged, moving an atom of Sn in AuSn by 2.9 Å, and another search could end elsewhere.", "The crystals have begun to react or mix, and the values include that. These atoms have lost at least half of their shortest bonds to their own crystal, and are bonded to the other: 2 Au of AuSn (from Sn to Mg)."]}, "run_times": ["structure search with the learned potential PET-MAD and D3 (100 atoms): 234 s on 16 vCPUs (AMD EPYC).", "r²SCAN+rVV10 relaxation of a slab in our DFT code, 3 runs (64 to 100 atoms): 140 to 556 s each on 16 vCPUs (Intel Xeon).", "r²SCAN+rVV10 single point of a slab in our DFT code, 3 runs (64 to 100 atoms): 163 to 326 s each on 16 vCPUs (Intel Xeon).", "r²SCAN+rVV10 relaxation of a slab in our DFT code, 2 runs (36 atoms): 91 to 329 s each on 16 vCPUs (Intel Xeon).", "r²SCAN+rVV10 single point of a slab in our DFT code, 2 runs (36 atoms): 172 to 237 s each on 16 vCPUs (Intel Xeon)."]}